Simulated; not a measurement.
{"material": "amorphous Al₄₂B₂₉Si₂₉ oxide", "family": "silicate glasses and oxynitrides", "design": {"base": "Al", "second": "B", "second_percent": 29, "third": "Si", "third_percent": 29, "fourth": null, "fourth_percent": 0, "nitrogen": 0}, "nominal_atomic_percent": {"Al": 15.88, "B": 10.96, "O": 62.19, "Si": 10.96}, "method": "One cell of this glass, which learned potentials quenched from the melt and DFT then relaxed. One cell's values scatter about the glass's. Springs kept the hot anions from pairing. So fast a quench leaves more disorder than a real glass has, and the composition may really crystallise or unmix. VASP then calculated the cells in r²SCAN+rVV10 at one k-point, without spin. A cell counts as relaxed if no force is over 0.15 eV/Å. A learned potential proposes how the ions follow a strain or a field, and directions in which it slides are pinned. That can leave one cell's modulus a fifth too high. The moduli are Voigt's averages, an upper bound. Neighbours are counted within 1.32 times the cation's usual distance to its three nearest anions, and their means are over the cations. The mean bond length averages each kind of bond's median. The formation energy is from the elements' crystals and molecules, whose runs had their own cutoff and k-meshes, with no correction. The electrons' responses are plain r²SCAN's. The spectrum is of independent electrons on a finer mesh, with the empty bands raised by HSE06's shift. Tauc's line is fitted where α is 30,000 to 200,000 per cm, and no gap is given where it ends well below the cells' lowest transitions. The index is at 633 nm, from ε∞ in a finite field, with that spectrum's dispersion.", "check_against_measurements": {"summary": "Against measurements on dense films and bulk glasses of oxides and oxynitrides, this method's mean error, and its root-mean-square error in a change, were: density 1% low and 5% (45 cases); Young's modulus 18% low and 21% (29 cases); index 1% high and 3% (34 cases); dielectric constant κ 3% low and 37% (76 cases); Tauc gap 13% low and 23% (31 cases, and 1 with no value). Over amorphous materials of all sorts, they were 1% high and 2% for 50 bond lengths, and 1% high and 13% for 53 coordination numbers. No formation energy or thermal conductivity was compared.", "properties": {"density": {"bar": "met", "least_change_taken_as_resolved": "12%"}, "Young's modulus": {"bar": "missed, with an error in a change of 21% (23% among films), against a bar of 11% and 64% for predicting no change", "least_change_taken_as_resolved": "26%"}, "refractive index": {"bar": "missed, with an error in a change of 4.1% among films, against a bar of 3.5% and 19% for predicting no change", "least_change_taken_as_resolved": "7%"}, "dielectric constant κ": {"bar": "missed, with an error in a change of 37% (45% among films), against a bar of 15% and 90% for predicting no change", "least_change_taken_as_resolved": "57%"}, "Tauc gap": {"bar": "missed, with an error in a change of 23%, against a bar of 9% and 39% for predicting no change", "least_change_taken_as_resolved": "26%"}, "mean bond length": {"bar": "missed, with an error in a change of 2.7% among films, against a bar of 2% and 22% for predicting no change", "least_change_taken_as_resolved": "4%"}, "mean coordination number": {"bar": "missed, with an error in a change of 13% (15% among films), against a bar of 10% and 69% for predicting no change", "least_change_taken_as_resolved": "17%"}}}, "atoms_in_the_cell": {"Al": 15, "B": 11, "O": 61, "Si": 11}, "density_g_per_cm3": 2.392, "mean_coordination": 3.784, "mean_bond_length_angstrom": 1.629, "formation_energy_ev_per_atom": -2.895, "failures": ["It gave no elastic constants. They came out unstable, which this method's noise can cause."], "structure_from_the_learned_potential": {"cubic_cell_side_angstrom": 10.823, "positions_angstrom": {"Al": [[9.618, 0.837, 4.072], [3.946, 5.552, 0.52], [5.381, 7.458, 2.913], [9.546, 3.303, 2.728], [1.416, 2.456, 3.005], [3.132, 7.973, 9.331], [2.671, 6.286, 6.646], [7.515, 8.38, 0.655], [6.86, 1.84, 9.0], [2.301, 0.449, 0.778], [0.811, 9.354, 3.181], [6.522, 0.198, 4.058], [7.828, 5.859, 1.723], [7.766, 5.338, 4.565], [5.002, 5.627, 8.814]], "B": [[8.131, 2.556, 0.078], [6.447, 9.874, 9.836], [1.218, 8.879, 0.613], [8.853, 10.119, 2.507], [3.819, 3.223, 4.47], [6.122, 4.021, 0.058], [5.996, 8.451, 5.478], [2.568, 8.809, 5.196], [5.038, 4.972, 3.111], [9.218, 7.119, 6.46], [1.57, 6.931, 3.903]], "O": [[1.298, 0.253, 10.193], [1.996, 5.85, 3.224], [6.149, 9.634, 0.377], [2.051, 10.76, 7.652], [10.738, 8.476, 0.595], [8.701, 4.99, 3.006], [8.598, 2.16, 6.929], [6.925, 7.385, 2.034], [1.554, 9.784, 1.63], [8.753, 2.887, 1.201], [6.223, 5.293, 3.63], [2.388, 1.76, 1.852], [4.183, 3.927, 3.366], [2.405, 2.87, 4.598], [6.098, 8.174, 6.862], [4.581, 5.929, 2.167], [0.066, 5.941, 1.102], [8.873, 2.583, 4.294], [2.124, 8.313, 10.657], [5.476, 0.237, 2.676], [4.475, 8.693, 2.123], [4.439, 0.582, 6.904], [4.118, 6.697, 10.004], [4.638, 2.927, 5.473], [8.65, 6.907, 0.404], [5.671, 2.628, 7.953], [0.202, 9.195, 8.562], [8.488, 2.045, 9.72], [8.112, 0.249, 3.212], [10.047, 10.016, 3.211], [6.711, 1.518, 5.171], [6.506, 9.593, 5.002], [2.406, 4.893, 0.826], [1.76, 4.895, 6.172], [0.378, 2.68, 6.404], [6.614, 2.755, 10.7], [10.681, 1.727, 3.033], [2.336, 7.356, 5.073], [4.095, 5.737, 7.389], [1.966, 9.705, 4.433], [10.595, 6.74, 9.375], [7.104, 8.665, 9.448], [10.09, 0.422, 5.666], [4.926, 4.409, 10.265], [3.916, 10.783, 0.488], [10.523, 0.913, 8.242], [8.532, 9.558, 1.372], [6.596, 6.243, 8.668], [8.629, 6.628, 5.364], [0.579, 7.668, 3.439], [3.435, 9.057, 6.191], [6.758, 4.904, 0.803], [6.418, 0.171, 9.169], [2.938, 2.727, 7.272], [0.5, 3.943, 2.548], [1.973, 7.32, 8.004], [8.562, 7.64, 7.554], [10.605, 7.18, 6.681], [7.408, 4.151, 5.746], [5.395, 7.546, 4.65], [4.016, 9.292, 8.654]], "Si": [[4.478, 2.205, 6.954], [3.529, 10.164, 7.394], [10.108, 1.519, 6.828], [1.829, 3.314, 6.234], [7.79, 2.627, 5.554], [4.92, 10.119, 1.511], [10.259, 7.017, 0.105], [1.267, 5.214, 1.884], [7.031, 7.654, 8.053], [0.831, 10.706, 8.722], [0.332, 7.653, 8.148]]}}, "structure_relaxed_by_dft": {"cubic_cell_side_angstrom": 10.788, "positions_angstrom": {"Al": [[9.573, 0.822, 4.073], [3.934, 5.53, 0.5], [5.348, 7.441, 2.894], [9.519, 3.289, 2.739], [1.415, 2.448, 3.017], [3.138, 7.95, 9.305], [2.672, 6.267, 6.616], [7.479, 8.347, 0.631], [6.863, 1.833, 8.96], [2.291, 0.461, 0.782], [0.816, 9.339, 3.178], [6.48, 0.211, 4.04], [7.801, 5.839, 1.717], [7.739, 5.329, 4.548], [5.0, 5.579, 8.762]], "B": [[8.129, 2.512, 0.094], [6.414, 9.849, 9.794], [1.223, 8.849, 0.608], [8.817, 10.082, 2.491], [3.802, 3.22, 4.46], [6.111, 3.984, 0.058], [5.955, 8.413, 5.457], [2.582, 8.792, 5.184], [5.026, 4.947, 3.087], [9.193, 7.115, 6.422], [1.571, 6.911, 3.9]], "O": [[1.289, 0.242, 10.172], [1.992, 5.828, 3.213], [6.117, 9.615, 0.374], [2.047, 10.721, 7.629], [10.704, 8.452, 0.573], [8.687, 4.976, 2.998], [8.54, 2.151, 6.934], [6.888, 7.362, 2.013], [1.557, 9.761, 1.627], [8.73, 2.843, 1.227], [6.216, 5.252, 3.598], [2.395, 1.766, 1.861], [4.162, 3.908, 3.346], [2.39, 2.86, 4.596], [6.07, 8.16, 6.845], [4.565, 5.913, 2.144], [0.06, 5.919, 1.101], [8.84, 2.572, 4.299], [2.138, 8.261, 10.639], [5.44, 0.271, 2.658], [4.446, 8.685, 2.118], [4.437, 0.603, 6.892], [4.126, 6.665, 9.95], [4.621, 2.943, 5.468], [8.615, 6.882, 0.391], [5.667, 2.655, 7.941], [0.193, 9.164, 8.533], [8.489, 2.005, 9.7], [8.072, 0.242, 3.211], [10.013, 9.987, 3.197], [6.67, 1.52, 5.161], [6.447, 9.557, 4.958], [2.398, 4.868, 0.81], [1.734, 4.892, 6.15], [0.359, 2.663, 6.377], [6.603, 2.718, 10.658], [10.656, 1.712, 3.058], [2.344, 7.338, 5.064], [4.097, 5.693, 7.335], [1.98, 9.691, 4.419], [10.57, 6.701, 9.331], [7.065, 8.62, 9.428], [10.019, 0.4, 5.673], [4.916, 4.378, 10.223], [3.9, 10.768, 0.458], [10.486, 0.921, 8.234], [8.493, 9.521, 1.358], [6.595, 6.203, 8.627], [8.588, 6.63, 5.33], [0.582, 7.655, 3.437], [3.458, 9.044, 6.174], [6.747, 4.866, 0.802], [6.408, 0.17, 9.113], [2.92, 2.733, 7.268], [0.498, 3.924, 2.548], [1.989, 7.305, 7.974], [8.542, 7.644, 7.522], [10.581, 7.17, 6.642], [7.38, 4.158, 5.747], [5.362, 7.489, 4.635], [4.026, 9.274, 8.646]], "Si": [[4.466, 2.226, 6.951], [3.537, 10.146, 7.383], [10.052, 1.512, 6.823], [1.808, 3.309, 6.224], [7.745, 2.63, 5.551], [4.892, 10.108, 1.494], [10.223, 6.988, 0.092], [1.263, 5.192, 1.874], [7.012, 7.626, 8.024], [0.824, 10.671, 8.699], [0.346, 7.624, 8.112]]}}, "run_times": ["melt and quench on the learned potential PET-MAD-S 1.6 (with VASP's single points, to correct its pressure), 6 runs (98 to 103 atoms): 3,038 to 3,680 s each on 4 vCPUs (Intel Xeon).", "r²SCAN+rVV10 relaxation in VASP, 6 runs (98 to 103 atoms): 330 to 1,092 s each on 16 vCPUs (AMD EPYC, Intel Xeon).", "r²SCAN response to a field in VASP, 4 runs (98 to 103 atoms): 1,091 to 1,833 s each on 16 vCPUs (AMD EPYC).", "r²SCAN+rVV10 force constants in VASP, 4 runs (98 to 103 atoms): 356 to 699 s each on 16 vCPUs (AMD EPYC, Intel Xeon).", "r²SCAN+rVV10 elastic constants in VASP, 5 runs (98 to 103 atoms): 798 to 1,396 s each on 16 vCPUs (AMD EPYC).", "HSE06 levels in VASP, 4 runs (98 to 103 atoms): 99 to 204 s each on 16 vCPUs (AMD EPYC).", "r²SCAN optical spectrum in VASP, 4 runs (98 to 103 atoms): 304 to 572 s each on 16 vCPUs (AMD EPYC).", "r²SCAN+rVV10 elastic constants in VASP, with no result: 995 s on 16 vCPUs (AMD EPYC)."]}